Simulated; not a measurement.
{"formula": "Cs2NdTbS4", "space_group": "P-3m1", "property": "refractive index and optical absorption", "method": {"name": "r²SCAN+rVV10 by independent particles, moved to HSE06's gap, without excitons, local fields, phonons or spin–orbit coupling", "program": "our DFT code", "known_error": "We have no test with 4f electrons held in the core, and in our tests on 54 other crystals with direct gaps over 1.2 eV, it missed the refractive index measured below the gap by 3% on average."}, "notes": ["The 4f electrons of Nd and Tb are held in the core, so every transition from or to them is missing, and the real crystal can absorb light below these onsets.", "The onsets share the error of HSE06's gap. In our tests on six semiconductors with 4f electrons in the core, HSE06's gap was narrower than the measured one, mostly an edge of absorption, by 0.35 eV on average and by up to 0.6.", "The remaining notes are on the crystal's structure and ground state.", "Nd and Tb are calculated as trivalent, with their 4f electrons held in the core, so those moments and levels are left out. Their PAW files are pslibrary's, regenerated with an added f projector that was set by agreement with VASP.", "The gap in r²SCAN+rVV10 is usually too narrow, but the 4f levels that are left out, above all Pr's and Tb's, can really lie inside a wide gap, and make the real one narrower still."], "structure": {"cell": {"a": 4.138, "c": 16.059}, "sites": [["Cs", "2d", "1/3", "2/3", 0.2529], ["Nd", "1a", 0, 0, 0], ["Tb", "1b", 0, 0, 0.5], ["S", "2d", "1/3", "2/3", 0.5902], ["S", "2d", "1/3", "2/3", 0.9034]], "relaxed_in": "r²SCAN+rVV10", "starting_structure": "a calculated one from the Open Quantum Materials Database"}, "values": {"refractive_index_at_long_wavelengths": 2.18, "electronic_permittivity": 4.76, "refractive_index_at_589_nm": 2.29, "refractive_index_at_589_nm_by_polarisation": {"across c": 2.31, "along c": 2.23}, "birefringence_at_long_wavelengths": 0.064, "birefringence_at_589_nm": 0.08, "abbe_number": 14, "onset_of_direct_absorption_at_1_per_μm_eV": 3.51, "onset_above_band_gap_eV": 0.48, "onset_of_direct_absorption_at_10_per_μm_eV": 3.65, "direct_absorption_at_589_nm_per_μm": 0, "efficiency_of_an_ideal_solar_cell_0.5_μm_thick_by_direct_absorption_percent": 1.0}, "ground_state": {"method": "r²SCAN+rVV10", "program": "our DFT code", "energy_above_hull_meV_per_atom": 5, "magnetic_order_without_4f_moments": "none"}, "notes_on_the_results": {"notes": ["Every transition is moved up by 0.64 eV, which makes the least direct gap 3.51 eV, as in HSE06. The band gap in HSE06 is 3.03 eV, and without phonons nothing is absorbed between the two.", "The transition across r²SCAN+rVV10's least direct gap, at M, is allowed: its Kane energy 2|p|²/m is 1.35 eV, as a mean over polarisations (2.0 across c and 0.00 along c).", "The polarisations' onsets lie close together: their spread, from where one reaches 1 per μm to where all do, is 0.03 eV.", "Up to 11 eV, the mean ε₂, smoothed by 0.1 eV, has peaks of 5.2 at 4.5 eV and 8.9 at 7.0 eV.", "Sunlight (AM1.5G) offers 1.7 mA/cm² above the band gap of 3.03 eV, of which a film 500 nm thick on a mirror, with no reflection at its front, absorbs 0.4 by direct transitions. With only the radiative loss of a perfect absorber with that gap, a film's efficiency would be 1.0%. With so indirect a gap a real film also absorbs with a phonon's help, as silicon does, and could be far more efficient."]}, "run_times": {"this_property": ["Our DFT code, HSE06 single point (8 atoms, 72 k-points): 57 s on 16 vCPUs (Intel Xeon).", "Our DFT code, r²SCAN+rVV10 single point with independent-particle optics (8 atoms, 98 k-points, 85 bands, k·p interpolation between the k-points): 39 s on 4 vCPUs (Intel Xeon).", "Our DFT code, r²SCAN+rVV10 single point with independent-particle optics (8 atoms, 98 k-points, 1 k-point for the optics, 29 empty bands): 21 s on 4 vCPUs (Intel Xeon).", "Together these used 19 vCPU-minutes."]}}